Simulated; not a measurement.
{"formula": "Pb2Bi2S5", "space_group": "P-3m1", "property": "effective masses", "method": {"name": "r²SCAN+rVV10 without spin–orbit coupling or phonons, as the bare bands' conductivity masses, averaged over each edge's carriers at 300 K", "program": "The DFT code and BoltzTraP2 26.3.1"}, "notes": ["A carrier's mass is the harmonic mean over directions.", "The distance to the next band is the least at one k-point, among the states within 0.1 eV of the edge.", "Spin–orbit coupling on its heavy atoms can change the masses markedly.", "Values are capped at 50 mₑ. A heavier mass is only rough, and the interpolation's noise can make it far too light.", "Coordinates of k are in the reciprocal axes of the conventional cell.", "The remaining notes are on the crystal's structure and ground state.", "The ground state's two gaps alone don't show whether spin–orbit coupling has inverted the bands.", "Without spin–orbit coupling, the gap in r²SCAN+rVV10 of a compound of Pb, Bi or Po can be far wider than the real one, as it is in PbTe and Bi₂Te₃.", "With spin–orbit coupling a gap in r²SCAN+rVV10 is usually too narrow, unless the bands are inverted, so it needn't be nearer the real one than the gap without."], "caution": "Some of these results are doubtful; see the notes after them.", "structure": {"cell": {"a": 4.089, "c": 16.252}, "sites": [["Pb", "2d", "1/3", "2/3", 0.1093], ["Bi", "2c", 0, 0, 0.3308], ["S", "1a", 0, 0, 0], ["S", "2d", "1/3", "2/3", 0.4156], ["S", "2d", "1/3", "2/3", 0.7826]], "relaxed_in": "r²SCAN+rVV10", "starting_structure": "a calculated one from the Alexandria database"}, "values": {"electron_mass_mₑ": 0.28, "electron_masses_by_direction_mₑ": {"in the ab plane": 0.19, "along c": "over 50"}, "electron_density_of_states_mass_mₑ": 0.57, "effective_density_of_conduction_states_at_300_K_per_cm3": 1.1e+19, "conduction_bottom_at": "Γ", "distance_to_the_next_conduction_band_eV": 0.47, "hole_mass_mₑ": 0.74, "hole_masses_by_direction_mₑ": {"in the ab plane": 0.71, "along c": 0.83}, "hole_density_of_states_mass_mₑ": 1.3, "effective_density_of_valence_states_at_300_K_per_cm3": 3.6e+19, "valence_top_at": "Γ", "distance_to_the_next_valence_band_eV": 0.07}, "ground_state": {"method": "r²SCAN+rVV10", "program": "dft", "energy_above_hull_meV_per_atom": 23, "magnetic_order": "none"}, "notes_on_the_results": {"notes": ["Electrons, whose edge lies at Γ: 0.19 mₑ in the ab plane and 200 along c, with a harmonic mean of 0.28. Their density-of-states mass, with all bands and valleys, is 0.57 mₑ. At the edge's own wavevector, the next band lies 0.62 eV higher. Among the states within 0.1 eV of the edge, that vertical distance falls to about 0.47 eV.", "Spin–orbit coupling may invert these bands, which would make these masses false.", "With spin–orbit coupling the valence top is at a point near k = (0, 0.4, 0.38), so the holes' masses may differ from these."], "on_the_method": {"known_error": "Spin–orbit coupling takes much of this crystal's gap, so these masses can be far off, which our tests don't cover."}}, "run_times": {"this_property": ["r²SCAN+rVV10 single point with band energies (9 atoms, 72 k-points, bands at 36 k-points): 12 s on 4 vCPUs (Intel Xeon).", "r²SCAN+rVV10 single point with band energies, 5 runs (9 atoms, 72 k-points): from 5 s (bands at 174 k-points) to 16 s (bands at 320 k-points) on 16 vCPUs, summing to 38 s.", "BoltzTraP2, band interpolation and Boltzmann transport (9 atoms, 3 bands, 540 irreducible k-points): 31 s on 4 vCPUs (AMD EPYC).", "Together these used 13 vCPU-minutes."]}}